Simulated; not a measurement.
{"formula": "Tl4CoBr6", "space_group": "Cc", "property": "orbital make-up of the electronic states", "method": {"name": "r²SCAN+U+rVV10 (U = 2.3 eV on Co), with Löwdin's projections of the states", "program": "our DFT code", "known_error": "In our tests on eleven compounds of Cr to Ni, VASP's U, which acts on other orbitals than our DFT code's, gave the d states 1 to 9 points more of the valence edge, in one made the lowest empty state another band's, and moved the d states' centre up by up to 0.4 eV and the anion's p down by up to 0.6 in the five where those were compared, while another choice of orbitals often changes a share by 10 to 60% of itself."}, "notes": ["Our DFT code projects the states on free atoms' orbitals, made orthogonal by Löwdin's method, and our own script averages over energy, so counts and shares are approximate.", "A shell's centre is the mean energy of the middle 80% of its filled states, over all its element's atoms, and its marks are the means around their 10% and 90% points. Its count includes its share of the bonds, so a formally empty shell has one too.", "Energies are from the valence-band top, and states are counted down to −12 eV, or −17 for Tl 6s, Tl 6p and Br 4p. A shell may have gaps between its marks, so its centre is a mean and needn't be a level. Weight in a distant band can pull a mark far out, and the centre too.", "The U lowers the filled states of the shell that it acts on and raises the empty ones, so these figures depend on its size.", "The shares of the highest filled and the lowest empty state are means over any states that are degenerate with them. Those within 0.3 eV can differ, since a flatter band nearby can outweigh that state.", "The rest of the states lies in shells that aren't named, such as most elements' outer s, or in no orbital, as between the atoms. Most metals' empty p shells aren't projected on, so their neighbours' counts and shares take in part of that weight.", "These states are calculated without spin–orbit coupling, which would split Br 4p and Tl 6p.", "The remaining notes are on the crystal's structure and ground state.", "In our tests on five chlorides and bromides, the gap in r²SCAN with a U was up to 1.5 eV too narrow.", "r²SCAN+U+rVV10 can choose the wrong magnetic order, or give one to a crystal that really has none."], "caution": "The crystal's structure or ground state is in some doubt; see the notes after the results.", "structure": {"cell": {"a": 13.863, "b": 6.836, "c": 15.891, "beta": 100.28}, "sites": [["Tl", "4a", 0, 0.2072, 0], ["Tl", "4a", 0.1751, 0.2742, 0.3723], ["Tl", "4a", 0.3518, 0.1872, 0.7596], ["Tl", "4a", 0.3329, 0.1915, 0.0769], ["Co", "4a", 0.0594, 0.2162, 0.7567], ["Br", "4a", 0.0451, 0.5255, 0.6869], ["Br", "4a", 0.1316, -0.0026, 0.669], ["Br", "4a", 0.1826, 0.2358, 0.8871], ["Br", "4a", 0.2998, 0.346, 0.5579], ["Br", "4a", 0.3963, 0.3429, 0.2874], ["Br", "4a", 0.4833, 0.204, 0.9495]], "relaxed_in": "r²SCAN+U+rVV10 (U = 2.3 eV on Co)", "starting_structure": "a calculated one from the Alexandria database"}, "values": {"filled_shells": {"Tl 6s": {"electrons_per_atom": 1.9, "centre_eV": -3.6, "lower_mark_eV": -5.0, "upper_mark_eV": -0.4}, "Tl 6p": {"electrons_per_atom": 0.8, "centre_eV": null, "lower_mark_eV": null, "upper_mark_eV": -1.0}, "Co 3d": {"electrons_per_atom": 7.3, "centre_eV": -3.7, "lower_mark_eV": -5.3, "upper_mark_eV": -1.2}, "Br 4p": {"electrons_per_atom": 5.4, "centre_eV": -1.82, "lower_mark_eV": -4.0, "upper_mark_eV": -0.5}}, "shares_within_0.3_eV_of_the_valence_band_top_percent": {"Br 4p": 68, "Tl 6s": 25, "Co 3d": 3, "Tl 6p": 2, "the rest": 1}, "shares_within_0.3_eV_of_the_conduction_band_bottom_percent": {"Co 3d": 80, "Br 4p": 10, "Tl 6p": 5, "the rest": 4}, "shares_of_the_highest_filled_state_percent": {"Br 4p": 65, "Tl 6s": 28, "Co 3d": 4, "Tl 6p": 2, "the rest": 1}, "shares_of_the_lowest_empty_state_percent": {"Co 3d": 82, "Br 4p": 6, "Tl 6p": 6, "the rest": 6}, "other_spins_edge_below_the_valence_band_top_eV": 0.02, "other_spins_edge_above_the_conduction_band_bottom_eV": 0.77, "top_and_bottom_have_opposite_spins": false}, "ground_state": {"method": "r²SCAN+U+rVV10", "program": "our DFT code", "energy_above_hull_meV_per_atom": 47, "magnetic_order": "ferromagnetic", "kind_of_order_is_decided_in_this_method": false}, "notes_on_the_results": {"notes": ["Part of Tl 6p lies far down, among the s bands, which pull its lower mark down to −14.1 eV, and can pull its centre too, which comes out at −3.98 eV, so neither is given as a value.", "The remaining notes are on the crystal's structure and ground state.", "The crystal's relaxation moved far from the starting structure.", "The magnetic order is undecided, since the lowest states are too close to rank with confidence.", "The gap depends on the order: in r²SCAN+U+rVV10 and on the same k-points, another state, with opposed spins and no net moment, has a gap that is 0.07 eV wider.", "The electrons with a U may settle in several states, and this is the lowest that a search found in this cell."]}, "run_times": {"this_property": ["Our DFT code, r²SCAN+U+rVV10 single point with density of states (22 atoms, 48 k-points, 324-point k-mesh for the density of states, spin-polarised): 9.9 min on 16 vCPUs (Intel Xeon)."]}}